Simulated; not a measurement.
{"formula": "ScZnGe", "space_group": "Pnma", "property": "Bader charges", "method": {"name": "r²SCAN, with Bader's analysis of the density", "program": "our DFT code", "known_error": "In our tests on over 100 crystals, our DFT code's and VASP's mean charges of an element differed by 0.01 e in the median, and by about 0.3 e at most, in perchlorates, where our DFT code's match a calculation with all the electrons."}, "notes": ["A Bader charge is not an oxidation state: in a salt it's usually smaller, and in an alloy it also counts how the atoms share the space.", "Our own script averages the atoms' charges, and gives any maximum of the density on a bond between two like atoms of a non-metal or metalloid to those atoms.", "Electrons between the atoms, as in an electride, count as an atom's unless the density has a maximum there."], "caution": "The crystal's structure or ground state is in some doubt; see the notes after the results.", "structure": {"cell": {"a": 6.593, "b": 4.001, "c": 7.866}, "sites": [["Sc", "4c", 0.0166, 0.25, 0.1849], ["Zn", "4c", 0.1645, 0.25, 0.5773], ["Ge", "4c", 0.2702, 0.25, 0.8938]], "relaxed_in": "r²SCAN", "starting_structure": "a calculated one from the Alexandria database"}, "values": {"mean_charges_e": {"Sc": 1.47, "Zn": -0.15, "Ge": -1.32}, "mean_basin_volumes_Å3": {"Sc": 12.0, "Zn": 16.1, "Ge": 23.8}}, "ground_state": {"method": "r²SCAN", "program": "our DFT code", "energy_above_hull_meV_per_atom": 20, "magnetic_order": "none"}, "notes_on_the_results": {"notes": ["The remaining notes are on the crystal's structure and ground state.", "The crystal lies 20 meV per atom above another structure of this formula, one built by analogy with a form of YZnGe, in space group P6_3/mmc."]}, "run_times": {"this_property": ["Our DFT code, r²SCAN single point with Bader charges (12 atoms, 420 k-points): 77 s on 4 vCPUs (Intel Xeon)."]}}